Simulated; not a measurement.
{"formula": "Rb4BiPu3O12", "space_group": "I4/mmm", "property": "relaxed structure and formation energy", "method": {"name": "r²SCAN", "program": "dft", "known_error": "On compounds of Pa to Cm in our tests, with or without rVV10, it missed over 50 measured formation enthalpies by 0.07 to 0.08 eV per atom and 147 volumes by 2.2% on average."}, "notes": ["A learned potential took the relaxation's first steps, and DFT finished it. No distortion of lower symmetry was looked for, except any that an order of spins or orbitals brings, so the crystal may be unstable against one.", "The values with spin–orbit coupling rest on a further run, with no atom moved and the spins started along c. All the others leave it out. With Pa to Cm we haven't tested the coupling's effect on the formation energy against measurement, and it can differ much between functionals and between programs.", "The hull is built from a list of measured and predicted phases of these elements, in the same method. Most of those were relaxed by a learned potential and then loosely by DFT, which in a few left the potential's cell as it was.", "In our tests the cohesive energies of Th to Cm missed by up to 1 eV per atom.", "Without spin–orbit coupling, which lowers free atoms of Tl, Pb, Bi and Po, the cohesive energy is too high.", "The density takes Pu's mass number as 244.", "A label such as Pu1 counts that element's sites, in the structure's order.", "Our list of phases has no other structure of this formula, so none was compared.", "A partly filled 5f shell has several states in r²SCAN, and a calculation can end in one that is up to 0.1 eV per atom above the lowest, with another gap and another ranking of the magnetic orders. An order of the 5f electrons can distort a crystal far more here than it really does: in our tests it strained a cubic one by 3.5%.", "The moments on plutonium are the spins alone, without the orbital moment, which opposes the spin and is usually as large or larger. The real moments on plutonium, and their order, may be quite different, or they may vanish.", "Plutonium has no stable isotope, so this crystal is radioactive.", "With spin–orbit coupling a gap in r²SCAN is usually too narrow, so it needn't be nearer the real one than the gap without.", "r²SCAN can choose the wrong magnetic order, or give one to a crystal that really has none."], "caution": "Some of these results are doubtful; see the notes after them.", "structure": {"cell": {"a": 8.669, "c": 8.653}, "sites": [["Rb", "8f", 0.25, 0.25, 0.25], ["Bi", "2a", 0, 0, 0], ["Pu", "2b", 0, 0, 0.5], ["Pu", "4c", 0, 0.5, 0], ["O", "4d", 0, 0.5, 0.25], ["O", "4e", 0, 0, 0.2658], ["O", "8i", 0.271, 0, 0], ["O", "8j", 0.2684, 0.5, 0]], "relaxed_in": "r²SCAN", "before_relaxation": {"source": "a calculated one from the Alexandria database", "space_group": "Im-3m", "cell": {"a": 8.707}, "sites": [["Rb", "8c", 0.25, 0.25, 0.25], ["Bi", "2a", 0, 0, 0], ["Pu", "6b", 0, 0.5, 0.5], ["O", "12d", 0.25, 0, 0.5], ["O", "12e", 0.2701, 0, 0]]}}, "values": {"formation_energy_eV_per_atom": -2.414, "energy_above_hull_meV_per_atom": 25, "cohesive_energy_eV_per_atom": 4.87, "band_gap_eV": 0.47, "density_g_per_cm3": 7.53, "volume_Å3_per_atom": 16.26, "magnetic_order": "ferrimagnetic", "kind_of_order_is_decided_in_this_method": true, "net_moment_μB_per_formula_unit": 5.0, "formation_energy_with_spin_orbit_eV_per_atom": -2.448, "band_gap_with_spin_orbit_eV": 0.0, "dimensions_of_bonding": 3, "is_polar": false, "nearest_neighbours_Å": {"Pu–O": 1.99, "Bi–O": 2.3, "Rb–O": 3.07}, "neighbours": {"Rb": "12 O at 3.07 Å [RbO₁₂ cuboctahedron]", "Bi": "6 O (2 at 2.30 and 4 at 2.35 Å) [BiO₆ octahedron]", "Pu1": "6 O (4 at 2.01 and 2 at 2.03 Å) [PuO₆ octahedron]", "Pu2": "6 O (2 at 1.99, 2 at 2.16 and 2 at 2.33 Å) [PuO₆ octahedron, uneven bonds]", "O1": "2 Pu at 2.16 Å (180° apart) and 4 Rb at 3.07 Å", "O2 and O3": "1 Pu at 1.99 to 2.03 Å, 1 Bi at 2.30 to 2.35 Å and 4 Rb at 3.07 Å", "O4": "2 Pu at 2.01 and 2.33 Å (180° apart) and 4 Rb at 3.07 Å"}, "shortest_distances_of_other_pairs_Å": {"Rb–Bi": 3.75, "Rb–Pu": 3.75}, "lowest_mixture_of_other_formulas": [{"formula": "Rb2PuO4", "space_group": "I4/mmm", "share_of_atoms": 0.525, "formation_energy_eV_per_atom": -2.46, "structure_is_from": "the Materials Project"}, {"formula": "Rb2Pu2O7", "space_group": "P-1", "share_of_atoms": 0.275, "formation_energy_eV_per_atom": -2.613, "structure_is_by_analogy": true}, {"formula": "Bi2O3", "space_group": "P2_1/c", "share_of_atoms": 0.125, "formation_energy_eV_per_atom": -1.284, "structure_is_from": "the Materials Project"}, {"formula": "PuO2", "space_group": "Fm-3m", "share_of_atoms": 0.075, "formation_energy_eV_per_atom": -3.581, "structure_is_from": "the Materials Project"}], "energy_above_that_mixture_meV_per_atom": 25}, "notes_on_the_results": {"notes": ["The crystal's relaxation began in space group Im-3m with 20 atoms in the primitive cell, and didn't keep that symmetry.", "Through its 6 O, Bi shares corners with 6 Pu. Through its 6 O, each Pu shares corners with 2 Bi and 4 Pu (Pu–O–Pu 180°). That count leaves out Rb.", "The formation energy is relative to bcc Rb, rhombohedral Bi, distorted δ-Pu (not its usual form, antiferromagnetic in r²SCAN, unlike the real metal) and O₂ molecules.", "The starting structure's symmetry leaves electrons in a partly filled degenerate level, so strains that split it were tried too, and led to this state.", "Spin–orbit coupling, which the search of orders leaves out, splits an f shell's levels by itself, so the real crystal may gain nothing by distorting.", "Whether the band gap is direct is left open, since the calculated cell is nearly 4 copies of a smaller one, whose bands it folds together. r²SCAN puts the filled 5f levels of plutonium too high and the empty ones too low, so the real gap may be much wider than r²SCAN's, as it was by 1.5 to 2 eV in our tests of three dioxides.", "With spin–orbit coupling it has no gap, as the valence and conduction bands, of both spins together, overlap by at least 0.23 eV."]}, "run_times": {"relaxation_and_ground_state": ["The learned potential PET-OMat, first guess at the structure, which DFT may not use (20 atoms): 12 s on 4 vCPUs (AMD EPYC).", "r²SCAN single point, 19 runs: from 17 s (20 atoms, 4×4×4 k-mesh, light settings) to 4.4 min (20 atoms, 32 k-points, spin-polarised, light settings) on 4 vCPUs (Intel Xeon), summing to 18 min.", "r²SCAN single point, 23 runs (spin-polarised): from 19 s to 8.9 min (both of those: 40 atoms, 32 k-points, light settings) on 16 vCPUs (Intel Xeon), summing to 32 min.", "r²SCAN relaxation, 6 runs (spin-polarised): from 71 s (40 atoms, 36 k-points, 4 steps) to 4.9 min (40 atoms, 32 k-points, 9 steps) on 16 vCPUs (Intel Xeon), summing to 13 min.", "r²SCAN single point with band energies, 3 runs (20 atoms, spin-polarised): from 34 s (108 k-points, bands at 16 k-points) to 52 s (32 k-points, bands at 13 k-points) on 16 vCPUs (Intel Xeon), summing to 2.3 min.", "r²SCAN+SOC single point with band energies (20 atoms, 32 k-points, bands at 13 k-points): 2.8 min on 16 vCPUs (Intel Xeon).", "Together these used 15 vCPU-hours."]}}